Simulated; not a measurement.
{"formula": "Gd2W2O9", "space_group": "P-1", "property": "altermagnetism and spin splitting", "method": {"name": "r²SCAN", "program": "dft", "known_error": "Its classing of a given order agreed with a second analysis for all 137 antiferromagnets in our tests, so it is as sure as the calculated order and structure."}, "notes": ["These values belong to the calculated collinear order, which may well not be the real one, and another order would have others.", "The values leave out spin–orbit coupling.", "The remaining notes are on the crystal's structure and ground state.", "In a wide-gap oxide of Ti, V, Nb, Ta, Mo or W, the gap in r²SCAN is typically 0 to 15% below the measured edge of absorption, by our tests.", "r²SCAN can choose the wrong magnetic order, or give one to a crystal that really has none."], "caution": "The crystal's structure or ground state is in some doubt; see the notes after the results.", "values": {"is_altermagnet": false, "largest_spin_moment_within_a_sphere_μB": 6.91}, "structure": {"cell": {"a": 6.753, "b": 7.064, "c": 7.338, "alpha": 71, "beta": 84.47, "gamma": 82.85}, "sites": [["Gd", "2i", 0.1161, 0.283, 0.3842], ["Gd", "2i", 0.3503, 0.7382, 0.8437], ["W", "2i", 0.2262, 0.2657, 0.945], ["W", "2i", 0.3421, 0.7939, 0.3635], ["O", "2i", 0.0017, 0.7591, 0.9049], ["O", "2i", 0.1399, 0.6444, 0.3722], ["O", "2i", 0.1706, 0.4888, 0.7476], ["O", "2i", 0.184, 0.9085, 0.5404], ["O", "2i", 0.2339, 0.0611, 0.8499], ["O", "2i", 0.3157, 0.4285, 0.0892], ["O", "2i", 0.3519, 0.0662, 0.2165], ["O", "2i", 0.4633, 0.3007, 0.4689], ["O", "2i", 0.4694, 0.738, 0.1432]], "relaxed_in": "r²SCAN", "starting_structure": "a calculated one from the Materials Project"}, "ground_state": {"method": "r²SCAN", "program": "dft", "energy_above_hull_meV_per_atom": 22, "magnetic_order": "antiferromagnetic", "kind_of_order_is_decided_in_this_method": false}, "notes_on_the_results": {"notes": ["In the calculated order, spins are opposed in all of the Gd1–Gd2 pairs at 3.75 Å and in all at 3.83 Å. An element's sites are numbered as they come in the structure. The real crystal's pattern can be another.", "It isn't an altermagnet, since an inversion takes one spin's atoms to the other's, which makes the two spins' bands the same at every k-point. None of the orders that were searched is one.", "The remaining notes are on the crystal's structure and ground state.", "The crystal lies 22 meV per atom above another structure of this formula, one from the Materials Project in space group P2_1/c.", "The magnetic order is undecided, since the lowest states are too close to rank with confidence."]}}